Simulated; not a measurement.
{"material": "amorphous As₃₅Te₆₅", "nominal_atomic_percent": {"As": 35.0, "Te": 65.0}, "how_its_cells_were_made": "A learned potential (a NEP) cooled 6 melts of about 99 atoms (starting temperature 1200 K) at 0.7 K/ps, under 0.3 GPa, and another, PET-MAD, annealed them. VASP, in r²SCAN+rVV10 without spin, then relaxed each glass's atoms and volume at 0 K. The melts were cooled under a load, which was chosen to bring six trial glasses near their measured densities. So fast a quench leaves more disorder than a real glass has, and the composition may really crystallise or unmix.", "cell": "Number 1 of 6. One cell's values scatter about the glass's.", "atoms_in_the_cell": {"As": 34, "Te": 63}, "structure": {"method": "A learned potential's quench, last relaxed in r²SCAN+rVV10 by our DFT code.", "cubic_cell_side_angstrom": 14.697, "positions_angstrom": {"As": [[11.98, 4.24, 7.72], [0.78, 3.51, 9.41], [9.99, 4.73, 12.42], [1.34, 5.14, 12.53], [0.66, 9.47, 6.38], [10.5, 6.98, 13.43], [11.85, 7.8, 6.2], [3.86, 11.47, 4.97], [9.45, 2.96, 2.9], [5.39, 1.53, 9.53], [11.67, 7.28, 10.04], [13.8, 4.69, 0.72], [3.86, 7.54, 0.12], [1.53, 1.43, 8.28], [12.03, 11.21, 13.95], [12.97, 7.26, 13.29], [10.79, 13.61, 1.71], [8.46, 5.7, 7.5], [1.2, 3.69, 14.57], [9.83, 3.75, 0.04], [2.16, 3.05, 11.41], [10.0, 4.7, 9.17], [13.01, 8.89, 11.4], [10.05, 11.41, 0.74], [7.42, 3.54, 6.84], [1.84, 0.62, 4.45], [5.18, 10.25, 6.75], [0.43, 6.71, 1.44], [4.82, 14.53, 12.81], [11.97, 2.44, 0.08], [13.69, 0.59, 9.35], [2.72, 8.14, 6.09], [1.74, 8.55, 14.12], [11.69, 1.75, 2.46]], "Te": [[1.97, 14.66, 0.17], [0.27, 2.11, 6.05], [14.17, 12.98, 10.43], [7.68, 8.78, 4.95], [10.03, 13.39, 10.58], [3.31, 9.19, 3.72], [12.61, 10.95, 4.2], [13.09, 11.04, 8.69], [13.52, 6.35, 8.44], [5.76, 8.24, 9.45], [6.78, 12.4, 9.91], [0.76, 9.24, 8.99], [10.57, 12.85, 4.26], [2.7, 2.71, 3.07], [0.33, 1.78, 12.88], [10.43, 8.78, 8.21], [11.27, 1.43, 10.9], [10.94, 5.41, 5.59], [4.28, 11.58, 8.86], [6.74, 14.49, 7.99], [8.42, 12.17, 13.54], [6.15, 3.44, 12.56], [4.16, 1.9, 14.21], [1.71, 10.83, 0.91], [7.64, 8.87, 0.83], [10.53, 6.02, 1.18], [2.88, 5.94, 1.97], [12.69, 0.09, 7.0], [5.81, 12.61, 0.37], [6.64, 5.63, 9.49], [7.21, 9.49, 11.47], [1.82, 11.88, 13.04], [13.41, 13.61, 1.3], [3.86, 2.54, 7.38], [3.82, 6.08, 12.62], [7.55, 14.27, 3.94], [7.18, 7.14, 13.44], [6.9, 11.76, 2.78], [5.37, 2.85, 3.54], [10.71, 10.06, 11.98], [3.89, 14.65, 5.9], [7.12, 0.86, 12.0], [14.21, 7.38, 3.81], [12.84, 9.04, 0.56], [12.43, 4.09, 11.82], [1.7, 11.89, 6.43], [6.87, 6.81, 2.76], [10.74, 12.86, 7.98], [7.53, 11.38, 6.35], [9.0, 2.29, 8.95], [8.0, 1.12, 1.66], [10.31, 8.74, 4.16], [6.76, 4.88, 0.58], [3.42, 13.13, 2.06], [3.43, 0.03, 10.48], [2.9, 9.46, 11.98], [10.98, 0.35, 13.56], [1.21, 6.03, 5.56], [2.75, 5.04, 8.64], [14.64, 12.82, 3.76], [13.62, 3.47, 3.07], [5.8, 5.09, 5.07], [9.3, 2.21, 5.48]]}}, "density": {"method": "The volume that VASP's r²SCAN+rVV10 gave after the learned potential's quench.", "known_error": "It was about 4% under the measured density in 32 chalcogenide glasses and films.", "g_per_cm3": 5.54}, "thermal_conductivity": {"method": "Calculated by the harmonic theory of Allen and Feldman, in r²SCAN+rVV10 without spin, by our plane-wave PAW DFT code. That relaxed the cell's atoms again at its volume, to 0.003 eV/Å, and found its force constants by perturbation theory, at 300 eV and Γ. They were interpolated to 4×4×4 wavevectors. The long-ranged forces of the Born charges are left out in this cell, where the filled and empty levels at that k-point, which may be a defect's, lie within 0.5 eV, and the levels there are smeared by 0.05 eV. A mode's diffusivity sums its couplings to the others by the heat flux, and we gave that sum's delta function a Gaussian's standard deviation of 0.3 meV, which is four spacings of the lower half of the modes. The modes have Bose–Einstein statistics, and the structure is frozen at every temperature. Anharmonicity, the long free paths of sound waves, any electrons' heat and a film's interfaces are left out.", "known_error": "It usually reads low, and it failed its check on changes. For about 35 chalcogenide glasses and films at room temperature, it gave a median of about 0.75 of the measured value, and 0.6 to 1.15 for eight in ten. Most bulk selenides read about 0.7, as did Ge₂Sb₂Te₅, the best-measured film, while one laboratory's films and two Te-rich glasses mostly read high. It followed the changes among bulk Ge–Ga–Se glasses, but among like tellurides it did worse than assuming none. Other temperatures are unchecked, and many such glasses soften or crystallise below 600 K.", "cautions": ["Some of these results are doubtful; see the notes after them."], "at_300_k_w_per_m_k": 0.141, "along_x_y_and_z_at_300_k_w_per_m_k": [0.119, 0.154, 0.15], "by_temperature_w_per_m_k": {"100 K": 0.133, "150 K": 0.138, "200 K": 0.14, "250 K": 0.141, "300 K": 0.141, "400 K": 0.142, "500 K": 0.142, "600 K": 0.142}, "notes_on_the_results": {"cautions": ["In this cell, some interpolated modes away from Γ are imaginary, and are left out."]}}, "run_times": ["r²SCAN+rVV10 relaxation, perturbation theory and Allen–Feldman sums in our DFT code (97 atoms): 1,203 s on 16 vCPUs (AMD EPYC)."]}